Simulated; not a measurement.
{"formula": "Ba2ScSb2", "space_group": "Ibam", "property": "altermagnetism and spin splitting", "method": {"name": "r²SCAN+rVV10", "program": "dft", "known_error": "Its classing of a given order agreed with a second analysis for all 137 antiferromagnets in our tests, so it is as sure as the calculated order and structure."}, "notes": ["The values leave out spin–orbit coupling.", "The remaining notes are on the crystal's structure and ground state.", "r²SCAN+rVV10 can give a metal moments that are too large, or that the real one lacks, and can choose the wrong order."], "values": {"is_altermagnet": false, "largest_spin_moment_within_a_sphere_μB": 0.44}, "structure": {"cell": {"a": 7.591, "b": 14.367, "c": 6.995}, "sites": [["Ba", "8j", 0.1796, 0.355, 0], ["Sc", "4a", 0, 0, 0.25], ["Sb", "8j", 0.2176, 0.1116, 0]], "relaxed_in": "r²SCAN+rVV10", "starting_structure": "a calculated one from the Alexandria database"}, "ground_state": {"method": "r²SCAN+rVV10", "program": "dft", "energy_above_hull_meV_per_atom": 40, "magnetic_order": "antiferromagnetic"}, "notes_on_the_results": {"notes": ["In the calculated order, spins are parallel out to 7.59 Å, and opposed in all of the Sc–Sc pairs at 8.12 Å and in none at 8.36 Å. The real crystal's pattern can be another.", "It isn't an altermagnet, since a translation takes one spin's atoms to the other's, which makes the two spins' bands the same at every k-point. None of the orders that were searched is one."]}}